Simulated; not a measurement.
{"formula": "MnSeS", "space_group": "R3m", "property": "shifts of the vibrations at Γ with pressure", "method": {"name": "harmonic modes at Γ, from force constants by displacements in r²SCAN+rVV10, in cells with 1% less and more volume, with the shape and atoms relaxed, in the same magnetic order", "program": "The DFT code, with our own scripts for the modes and their slopes", "known_error": "We haven't tested a magnet's slopes against measurement, but in 14 insulators without moments, half of 62 measured slopes, all under 10 cm⁻¹ per GPa, were met within 0.4."}, "notes": ["A Grüneisen parameter is −d ln ν/d ln V, and a slope is that times the frequency over the bulk modulus, both at zero pressure and 0 K.", "Polar modes are taken at their transverse frequencies.", "The magnetic order lowers the symmetry, and so splits some lines. Their means are given.", "In our tests, two codes' Grüneisen parameters differed by up to 0.15 for lines above 170 cm⁻¹, and mostly by up to 0.4 for those from 90 to 150, and none under 90 was compared.", "The remaining notes are on the crystal's structure and ground state.", "A non-collinear magnetic order, of which none was calculated, may be lower.", "r²SCAN+rVV10 can choose the wrong magnetic order, or give one to a crystal that really has none."], "caution": "The crystal's structure or ground state is in some doubt; see the notes after the results.", "structure": {"cell": {"a": 3.421, "c": 17.693}, "sites": [["Mn", "3a", 0, 0, 0], ["Se", "3a", 0, 0, 0.2501], ["S", "3a", 0, 0, 0.7381]], "relaxed_in": "r²SCAN+rVV10", "starting_structure": "a calculated one from the Alexandria database"}, "values": {"highest_mode_slope_cm-1_per_GPa": 4.3, "highest_mode_gruneisen_parameter": 0.35, "least_gruneisen_parameter_of_modes_from_50_cm-1": 0.28, "modes": [{"frequency_cm-1": 189, "symmetry": "E", "allowed_in": "Raman and infrared", "gruneisen_parameter": 0.28, "slope_cm-1_per_GPa": 1.8, "kinetic_energy_and_motion": "Se 51%, S 29%, Mn 20%; stretches Mn–Se"}, {"frequency_cm-1": 245, "symmetry": "A1", "allowed_in": "Raman and infrared", "gruneisen_parameter": 0.62, "slope_cm-1_per_GPa": 5.0, "kinetic_energy_and_motion": "Se 49%, S 36%"}, {"frequency_cm-1": 284, "symmetry": "E", "allowed_in": "Raman and infrared", "gruneisen_parameter": 0.29, "slope_cm-1_per_GPa": 2.7, "kinetic_energy_and_motion": "S 52%, Mn 47%; stretches Mn–S"}, {"frequency_cm-1": 361, "symmetry": "A1", "allowed_in": "Raman and infrared", "gruneisen_parameter": 0.35, "slope_cm-1_per_GPa": 4.3, "kinetic_energy_and_motion": "Mn 52%, S 45%; stretches Mn–S"}], "bulk_modulus_GPa": 30, "percent_change_of_axes_for_1_percent_of_volume": {"a": 0.14, "c": 0.71}}, "ground_state": {"method": "r²SCAN+rVV10", "program": "dft", "energy_above_hull_meV_per_atom": 8, "magnetic_order": "antiferromagnetic"}, "notes_on_the_results": {"notes": ["A separate calculation of its harmonic spectrum, by frozen waves, found no imaginary mode at its own wavevectors.", "The remaining notes are on the crystal's structure and ground state.", "The crystal's relaxation began in space group Cm with 3 atoms in the primitive cell, and ended within 0.03 Å of the higher symmetry of space group R3m.", "In its magnetic order, a distortion strains the crystal by up to 0.4% and shifts atoms by up to 0.02 Å, which is averaged out in the structure that is given.", "Calculated moments can open a gap as narrow as this crystal's in one that is really a metal, as r²SCAN's do in TaSe₂, though a real gap may also be wider."]}, "run_times": {"this_property": ["r²SCAN+rVV10 relaxation in a fixed cell, 11 runs (12 atoms, 180 k-points, spin-polarised): from 32 s (1 step) to 74 s (5 steps) on 16 vCPUs (AMD EPYC), summing to 9.6 min.", "r²SCAN+rVV10 finite-difference Γ-point phonons with their ground state, 3 runs (12 atoms, 180 k-points, spin-polarised): 20 to 57 min each on 16 vCPUs (Intel Xeon), summing to 1.7 h.", "Together these used 30 vCPU-hours."]}}